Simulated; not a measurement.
{"formula": "Li3AlSb2", "space_group": "Ibam", "property": "orbital make-up of the electronic states", "method": {"name": "r²SCAN, with Löwdin's projections of the states", "program": "our DFT code", "known_error": "In our tests on 61 crystals, our DFT code and VASP agreed within 0.05 eV on a centre and 1 point on a share nine times in ten, but another choice of orbitals often changes a share by 10 to 60% of itself, and typically moves a centre by 0.1 eV, or by 0.3 for an early metal's d and 0.7 for a metal's p."}, "notes": ["Our DFT code projects the states on free atoms' orbitals, made orthogonal by Löwdin's method, and our own script averages over energy, so counts and shares are approximate.", "A shell's centre is the mean energy of the middle 80% of its filled states, over all its element's atoms, and its marks are the means around their 10% and 90% points. Its count includes its share of the bonds, so a formally empty shell has one too.", "Energies are from the valence-band top, and states are counted down to −17 eV. A shell may have gaps between its marks, so its centre is a mean and needn't be a level. Weight in a distant band can pull a mark far out, and the centre too.", "The shares of the highest filled and the lowest empty state are means over any states that are degenerate with them. Those within 0.3 eV can differ, since a flatter band nearby can outweigh that state.", "These states are calculated without spin–orbit coupling, which would split Sb 5p.", "The remaining notes are on the crystal's structure and ground state.", "With spin–orbit coupling a gap in r²SCAN is usually too narrow, so it needn't be nearer the real one than the gap without."], "caution": "Some of these results are doubtful; see the notes after them.", "structure": {"cell": {"a": 5.871, "b": 13.9, "c": 6.467}, "sites": [["Li", "4a", 0, 0, 0.25], ["Li", "8j", 0.2392, 0.1755, 0], ["Al", "4b", 0.5, 0, 0.25], ["Sb", "8j", 0.2355, 0.3794, 0]], "relaxed_in": "r²SCAN", "starting_structure": "a calculated one, made by putting other elements into a structure from the Materials Project or the Crystallography Open Database and relaxing it with the learned potential PET-OMat"}, "values": {"filled_shells": {"Al 3p": {"electrons_per_atom": 2.1, "centre_eV": null, "lower_mark_eV": null, "upper_mark_eV": -1.5}, "Sb 5s": {"electrons_per_atom": 1.6, "centre_eV": -8.88, "lower_mark_eV": -10.3, "upper_mark_eV": -4.3}, "Sb 5p": {"electrons_per_atom": 4.2, "centre_eV": -2.11, "lower_mark_eV": -4.5, "upper_mark_eV": -0.7}}, "shares_within_0.3_eV_of_the_valence_band_top_percent": {"Sb 5p": 91, "Al 3p": 4, "the rest": 5}, "shares_within_0.3_eV_of_the_conduction_band_bottom_percent": {"Sb 5p": 31, "Al 3p": 5, "Sb 5s": 1, "the rest": 63}, "shares_of_the_highest_filled_state_percent": {"Sb 5p": 94, "Al 3p": 3, "the rest": 3}, "shares_of_the_lowest_empty_state_percent": {"Sb 5p": 35, "the rest": 65}}, "ground_state": {"method": "r²SCAN", "program": "our DFT code", "energy_above_hull_meV_per_atom": 36, "magnetic_order": "none"}, "notes_on_the_results": {"notes": ["Part of Al 3p lies far down, among the s bands, which pull its lower mark down to −9.3 eV, and can pull its centre too, which comes out at −4.43 eV, so neither is given as a value.", "The rest of the states lies in shells that aren't named, such as most elements' outer s, or in no orbital, as between the atoms. At the conduction-band bottom it is so large that the named shells are a poor description. Most metals' empty p shells aren't projected on, so their neighbours' counts and shares take in part of that weight.", "The remaining notes are on the crystal's structure and ground state.", "The crystal lies 36 meV per atom above another structure of this formula, one from our own calculations in space group I-42d.", "In r²SCAN, a gap as narrow as this crystal's is often half the real one, or less."]}, "run_times": {"this_property": ["Our DFT code, r²SCAN single point with density of states (12 atoms, 6×6×6 k-mesh, 10×10×10 k-mesh for the density of states): 34 s on 16 vCPUs (Intel Xeon)."]}}